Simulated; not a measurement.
{"formula": "Ca3TeO6", "space_group": "P2_1/c", "property": "point defect", "of": {"defect": "interstitial H"}, "method": {"name": "r²SCAN supercell at one k-point, searched from several starting structures in PBEsol, corrected for its size, and set against HSE06's band edges", "program": "VASP 6.6.1, with our DFT code for the band edges and the permittivity, and pydefect 0.10.1 for the correction", "known_error": "This sort of defect wasn't checked systematically, but donors' levels deeper than 0.1 eV were 0.4 eV from measured ones on average, and anion vacancies' 0.6 eV; formation energies were 0.5 eV off for Schottky and Frenkel pairs, nearly all in halides, and a like calculation of neutral oxygen vacancies was 0.8 eV off."}, "notes": ["Charges from +1 to −1 were calculated, in a supercell of 80 atoms whose images lie 11.1 Å apart. There, at one mean-value k-point, away from Γ, VASP relaxed eleven defect structures with PBEsol, and then, with r²SCAN, the best at each charge that the defect held. A relaxation stops, often at its first step in the second functional, once it is predicted to gain under 4 meV more in the first or 8 meV in the second, and that gain is counted. One that runs out of steps may have up to 50 meV left. The size correction (after Kumagai and Oba) uses a static permittivity of 11.5 to 17.8 by axis.", "Only its likeliest places were calculated, so a lower one may have been missed. Only the nearest neighbours are listed, so longer bonds may be left out. HSE06 often makes so wide a gap too narrow, by a few tenths of an eV or, in the widest, by over 2 eV, so levels may lie further from one edge or both than is given, and one just inside the true gap may be missed. The edges' error also passes into the formation energies of charged states, and of those with a shallow or localised carrier.", "The remaining notes are on the crystal's structure and ground state.", "The gap in r²SCAN is typically 20 to 30% too narrow, by our tests."], "caution": "Some of these results are doubtful; see the notes after them.", "structure": {"cell": {"a": 5.566, "b": 5.812, "c": 9.742, "beta": 124.55}, "sites": [["Ca", "2a", 0, 0, 0], ["Ca", "4e", 0.2288, 0.0549, 0.745], ["Te", "2d", 0.5, 0, 0.5], ["O", "4e", 0.1689, 0.1784, 0.4505], ["O", "4e", 0.26, 0.7258, 0.43], ["O", "4e", 0.3885, 0.0542, 0.2752]], "relaxed_in": "r²SCAN", "starting_structure": "a calculated one from the Materials Project"}, "values": {"host_band_gap_eV": 5.45, "stable_charges": [1, -1], "transition_levels": [{"charges": "+1/-1", "above_valence_band_eV": 4.01, "below_conduction_band_eV": 1.45}], "formation_energy_with_fermi_level_at_valence_band_top_eV": {"+1": -1.82, "0": 2.41, "-1": 6.2}, "formation_energy_with_fermi_level_in_mid_gap_eV": 0.91, "growth_for_these_energies": {"favours_the_defect": "most", "chemical_potentials_from_elements_at_0_K_eV": {"H": -0.71}, "in_equilibrium_with": ["H₂ gas at 1000 K and 1 bar"]}, "capture_of_a_carrier": {"charge_before": -1, "captures": "hole", "zero_phonon_line_eV": 3.78, "relaxation_energy_eV": 1.28, "mean_phonon_energy_meV": 68, "huang_rhys_factor": 19.0, "classical_barrier_to_nonradiative_capture_eV": 1.22, "emission_peak_if_radiative_eV": 2.5, "emission_width_at_300_K_eV": 0.75}}, "ground_state": {"method": "r²SCAN", "program": "our DFT code", "energy_above_hull_meV_per_atom": 0, "magnetic_order": "none"}, "notes_on_the_results": {"notes": ["Aligned by the mean electrostatic potential, HSE06's valence-band top lies 0.82 eV below r²SCAN's, and its conduction-band bottom 0.32 eV above r²SCAN's, whose gap is 4.31 eV with the supercell's settings. These values leave out spin–orbit coupling, which hardly changes the ground state's gap. Unless it is said below, a deep level stays put while those edges move, so its depth changes by that edge's shift.", "The level (+1/−1) takes more than one electron at once (negative U), and there the charge 0 lies 0.22 eV higher.", "At a charge of +1, it has 1 O at 1.02 Å. At a charge of −1, it has 1 O at 0.97 Å.", "At a charge of −1 the defect can capture a hole from the valence-band top, which frees 3.78 eV. The atoms then move, by 3.2 amu^½ Å in mass-weighted distance, and give 1.28 eV to phonons, so the emission peaks at 2.50 eV. Of that relaxation, 0.39 eV is the correction for the cell's size, mostly for the ions' polarisation beyond it. The motion and its forces are only those within the cell. By the forces that set off that motion, the phonons' mean energy is 68 meV, and so the Huang–Rhys factor is 19. That makes the band 0.69 eV wide at half its height in the cold, and 0.75 eV at 300 K. The two states' parabolas cross 1.2 eV up, which is the classical barrier to capture without light. Any error in HSE06's gap passes into these energies. This capture is at the level (0/−1), 3.78 eV above the valence-band top and 1.67 eV below the conduction-band bottom. That isn't among the levels above, since the state at a charge of 0 misses being stable by 0.22 eV where it comes nearest. In that state, with one unpaired electron and 81% of the atoms' spin on one Te and four O, it has 1 O at 0.99 Å. Stiff modes rule the phonons' mean energy, so the Huang–Rhys factor is a lower bound. The hole is taken from its band's edge, though by this method it first traps itself in this crystal, by 0.73 eV, which would lower the zero-phonon line by as much. In our tests in GaN, this method's emission peaks were 0.15 to 0.9 eV too low.", "In r²SCAN the lowest state at a charge of −1 came from the proton's own structure, and lies 0.86 eV below the best from the other starting structures. From +1 to that state the H stays bonded to O, and one Te–O bond lengthens from 2.08 to 2.67 Å.", "H is bonded at −1 as it is at +1, so it isn't a hydride there, and the two electrons are on the host.", "H₂ is taken as no richer than at 1000 K and 1 bar, and all else is at 0 K. Steam and hydrogen's other gaseous compounds are counted only as solids at 0 K, so in a crystal that hydrogen reduces easily the true formation energy is higher. With the Fermi level less than 1.82 eV above the valence-band top its energy is below zero, so it would form until it had pushed the Fermi level back.", "Another form of this crystal is 2 meV per atom lower, so this one may be unstable to a distortion that this supercell can't hold."]}, "run_times": {"this_property": ["Our DFT code, r²SCAN single point (20 atoms, 36 k-points): 16 s on 4 vCPUs (AMD EPYC).", "Our DFT code, HSE06 single point with band energies (20 atoms, 24 k-points, bands at 5 k-points): 96 s on 16 vCPUs (AMD EPYC).", "Our DFT code, r²SCAN single point with band energies (20 atoms, 72 k-points, bands at 4 k-points): 18 s on 4 vCPUs (AMD EPYC).", "Our DFT code, r²SCAN DFPT Γ-point phonons, permittivity and Born charges with their ground state (20 atoms, 36 k-points, further k-points of its own for the field's response): 42 s on 16 vCPUs (AMD EPYC).", "pydefect, finite-size charge corrections, 13 runs: 2 to 3 s each on 4 vCPUs, summing to 35 s.", "Its runs, timed or not, include those on the perfect crystal, and any on an element, but not those behind its hull of competing phases."]}}